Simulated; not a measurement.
{"formula": "NbFeNi14", "space_group": "P4/mmm", "property": "magnetic ground state among collinear orders", "method": {"name": "r²SCAN", "program": "dft", "known_error": "On metals of V to Ni other than oxides and halides in our tests, it told rightly whether a magnet has a net moment or is an antiferromagnet in 82 of 96, made strong magnets' net moments 14% too large on average, and gave moments to 13 of 22 that have no magnetic order. Its competing phases and elements may have used any of our builds. Put on one zero, their energies agreed within 0.13 meV per atom in nine of ten, but about one magnetic run in fifty ended in another state."}, "notes": ["The moments are spins alone, and a site's is that within a sphere whose radius is about 0.4 of its atom's shortest bond.", "A label such as Ni1 counts that element's sites, in the structure's order.", "Moments that are too large can reverse the polarisation's sign, as they do in iron.", "r²SCAN puts the magnetic metals Cr, Fe and Co too low in energy beside many of their compounds, so one that has been made can seem unstable, most of all where that element is among its competing phases.", "In our tests r²SCAN made most magnetic metals' net moments too large, a few by over half. A weak moment can be several times too large, and even a large one may not be real."], "caution": "Some of these results are doubtful; see the notes after them.", "values": {"magnetic_order": "ferromagnetic", "kind_of_order_is_decided_in_this_method": true, "net_moment_μB_per_formula_unit": 10.74, "magnetisation_T": 0.71, "site_moments_μB": {"Nb": -0.15, "Fe": 3.28, "Ni1": 0.89, "Ni2": 0.75, "Ni3": 0.76, "Ni4": 0.39, "Ni5": 0.58}, "spin_polarisation_at_fermi_level_percent": -71, "list_of_orders": [{"order": "parallel spins", "energy_meV_per_magnetic_atom": 0}, {"order": "spins opposed in none of the Fe–Fe pairs at 5.01 Å and half at 7.03 Å", "energy_meV_per_magnetic_atom": 20}, {"order": "spins opposed in none of the Fe–Fe pairs at 5.01 Å and all at 7.03 Å", "energy_meV_per_magnetic_atom": 21}, {"order": "spins opposed in half of the Fe–Fe pairs at 5.01 Å and none at 7.03 Å", "energy_meV_per_magnetic_atom": 30}, {"order": "spins opposed in all of the Fe–Fe pairs at 5.01 Å and none at 7.03 Å", "energy_meV_per_magnetic_atom": 53}]}, "structure": {"cell": {"a": 5.008, "c": 7.028}, "sites": [["Nb", "1a", 0, 0, 0], ["Fe", "1c", 0.5, 0.5, 0], ["Ni", "1b", 0, 0, 0.5], ["Ni", "1d", 0.5, 0.5, 0.5], ["Ni", "2e", 0, 0.5, 0.5], ["Ni", "2f", 0, 0.5, 0], ["Ni", "8r", 0.2534, 0.2534, 0.2557]], "relaxed_in": "r²SCAN", "starting_structure": "a calculated one from the Alexandria database"}, "ground_state": {"method": "r²SCAN", "program": "dft", "energy_above_hull_meV_per_atom": 50}, "notes_on_the_results": {"notes": ["By their coarse meshes of k-points, the list's energies can be several meV off.", "The polarisation is averaged over about 0.1 eV, and is negative since it favours the minority spin.", "This is the lowest state found from nine collinear starts. The list's distances and energies, per magnetic atom, are from rougher runs with fewer k-points, on the structure relaxed from parallel spins. With the two compared states relaxed and with the full k-points, the best other state (spins opposed in none of the pairs at 5.01 Å and all at 7.03 Å) lies 21 meV per magnetic atom higher. The list leaves out further states, from +40 up. The atoms that count as magnetic here are all of the Fe and 6/7 of the Ni."]}}